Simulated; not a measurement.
{"formula": "Ta6WFe", "space_group": "I4/mmm", "property": "magnetic moments under pressure", "method": {"name": "r²SCAN, from cells of slightly less and more volume with the shape and atoms relaxed, at 0 K", "program": "dft", "known_error": "In our tests of r²SCAN on three strongly magnetic metals, the net moment's fall with pressure was within 12% of the measured one in two of them, but three times too small in YFe₂, and in 29 crystals whose d ln m/d ln V was 1 or more, another meta-GGA found no magnetic order in half, and typically differed by a factor of two in the rest."}, "notes": ["The values leave out spin–orbit coupling.", "The remaining notes are on the crystal's structure and ground state.", "r²SCAN puts the magnetic metals Cr, Fe and Co too low in energy beside many of their compounds, so one that has been made can seem unstable, most of all where that element is among its competing phases.", "r²SCAN can give a metal moments that are too large, or that the real one lacks, and can choose the wrong order."], "caution": "The crystal's structure or ground state is in some doubt; see the notes after the results.", "values": {"log_moment_slope_with_log_volume": 3.36, "hydrostatic_bulk_modulus_GPa": 210}, "structure": {"cell": {"a": 4.521, "c": 13.215}, "sites": [["Ta", "4e", 0, 0, 0.2487], ["Ta", "8g", 0, 0.5, 0.1182], ["W", "2a", 0, 0, 0], ["Fe", "2b", 0, 0, 0.5]], "relaxed_in": "r²SCAN", "starting_structure": "a guess, made by putting other elements into a known structure and scaling its cell"}, "ground_state": {"method": "r²SCAN", "program": "dft", "energy_above_hull_meV_per_atom": 44, "magnetic_order": "antiferromagnetic", "kind_of_order_is_decided_in_this_method": false}, "notes_on_the_results": {"notes": ["With 2% less and more volume (steps of 0.02 in ln V), and the shape and atoms relaxed, in the same magnetic order, the pressure changes by +4.37 and −4.03 GPa, which is a bulk modulus of 210 GPa. Each 1% of volume changes a by 0.31% and c by 0.37%.", "The integral of the spin density's size, which is 0.30 μB per atom, changes by −6.67% when squeezed and by +6.75% when stretched, so d ln m/d ln V is 3.36.", "The remaining notes are on the crystal's structure and ground state.", "The magnetic order is undecided, since the lowest states are too close to rank with confidence."]}, "run_times": {"this_property": ["r²SCAN relaxation in a fixed cell, 8 runs (16 atoms, 320 k-points, spin-polarised): from 93 s to 9.8 min (both of those: 3 steps) on 16 vCPUs (Intel Xeon), summing to 29 min."]}}